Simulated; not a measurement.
{"formula": "HfV6Ga6", "space_group": "Immm", "property": "plasma frequency and Fermi velocity", "method": {"name": "r²SCAN", "program": "The DFT code and BoltzTraP2 26.3.1", "known_error": "In our tests on 28 metals, its plasma frequencies missed the measured ones by 13% in the median and were mostly too high, most of all in the magnets Fe and FeSn, at 1.7 and 2.6 times the measured."}, "notes": ["BoltzTraP2 interpolated the bands from 439 irreducible k-points. The sums over the Fermi surface are at 300 K, without spin–orbit coupling. The plasma frequency is Drude's, unscreened. All electrons are taken to have one mean free path λ, which isn't calculated. Correlations that make electrons heavier are left out.", "These are the figures of the magnetic order that is given, and can change much with that order.", "The remaining notes are on the crystal's structure and ground state.", "r²SCAN can give a metal moments that are too large, or that the real one lacks, and can choose the wrong order."], "caution": "The crystal's structure or ground state is in some doubt; see the notes after the results.", "values": {"plasma_frequency_eV": 2.67, "rms_fermi_velocity_1e5_m_per_s": 2.83, "resistivity_times_mean_free_path_1e-16_ohm_m2": 21.1, "lowest_plasma_frequency_eV": 2.17, "highest_plasma_frequency_eV": 3.13, "resistivity_times_mean_free_path_along_best_axis_1e-16_ohm_m2": 15.5, "resistivity_times_mean_free_path_along_worst_axis_1e-16_ohm_m2": 30.1, "spin_polarisation_of_current_percent": -8}, "structure": {"cell": {"a": 5.156, "b": 8.824, "c": 8.859}, "sites": [["Hf", "2a", 0, 0, 0], ["V", "4j", 0.5, 0, 0.2428], ["V", "8k", 0.25, 0.25, 0.25], ["Ga", "4g", 0, 0.337, 0], ["Ga", "4h", 0, 0.3284, 0.5], ["Ga", "4i", 0, 0, 0.3139]], "relaxed_in": "r²SCAN", "starting_structure": "a calculated one from the Alexandria database"}, "ground_state": {"method": "r²SCAN", "program": "dft", "energy_above_hull_meV_per_atom": 91, "magnetic_order": "ferrimagnetic", "kind_of_order_is_decided_in_this_method": false}, "notes_on_the_results": {"notes": ["The plasma frequency is 3.13 eV along a, 2.63 along b and 2.17 along c, with a root mean square of 2.67.", "The resistivity times λ is 15.5 × 10⁻¹⁶ Ω m² along a, 22.7 along b and 30.1 along c, with a harmonic mean of 21.1.", "The mean plasma frequency is 1.81 eV for the majority spin and 1.96 eV for the minority spin, which add in squares. In these sums the two spins have 0.22 and 0.31 states per eV and atom, with root-mean-square velocities of 2.96 and 2.72 × 10⁵ m/s. With one relaxation time, the current's spin polarisation is 8%, in favour of the minority spin.", "The remaining notes are on the crystal's structure and ground state.", "The magnetic order is undecided, since the lowest states are too close to rank with confidence."]}, "run_times": {"this_property": ["r²SCAN single point with band energies, 5 runs (13 atoms, 500 k-points, spin-polarised): from 25 s (bands at 71 k-points) to 70 s (bands at 320 k-points) on 16 vCPUs, summing to 4.4 min.", "BoltzTraP2, band interpolation and Boltzmann transport, 3 runs (13 atoms): from 4 s (17 bands, 71 irreducible k-points) to 7 s (16 bands, 439 irreducible k-points) on 4 vCPUs (Intel Xeon), summing to 16 s.", "Together these used 71 vCPU-minutes."]}}